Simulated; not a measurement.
{"formula": "CaPdSi2", "space_group": "Cmcm", "property": "plasma frequency and Fermi velocity", "method": {"name": "r²SCAN", "program": "The DFT code and BoltzTraP2 26.3.1", "known_error": "In our tests on 28 metals, its plasma frequencies missed the measured ones by 13% in the median and were mostly too high, most of all in the magnets Fe and FeSn, at 1.7 and 2.6 times the measured."}, "notes": ["BoltzTraP2 interpolated the bands from 1665 irreducible k-points. The sums over the Fermi surface are at 300 K, without spin–orbit coupling. The plasma frequency is Drude's, unscreened. All electrons are taken to have one mean free path λ, which isn't calculated. Correlations that make electrons heavier are left out."], "caution": "The crystal's structure or ground state is in some doubt; see the notes after the results.", "structure": {"cell": {"a": 4.203, "b": 17.863, "c": 3.949}, "sites": [["Ca", "4c", 0, 0.1041, 0.25], ["Pd", "4c", 0, 0.3268, 0.25], ["Si", "4c", 0, 0.4628, 0.25], ["Si", "4c", 0, 0.7524, 0.25]], "relaxed_in": "r²SCAN", "starting_structure": "a calculated one from the Open Quantum Materials Database"}, "values": {"plasma_frequency_eV": 5.09, "rms_fermi_velocity_1e5_m_per_s": 7.6, "resistivity_times_mean_free_path_1e-16_ohm_m2": 14.8, "lowest_plasma_frequency_eV": 3.84, "highest_plasma_frequency_eV": 5.86, "resistivity_times_mean_free_path_along_best_axis_1e-16_ohm_m2": 10.9, "resistivity_times_mean_free_path_along_worst_axis_1e-16_ohm_m2": 24.3}, "ground_state": {"method": "r²SCAN", "program": "dft", "energy_above_hull_meV_per_atom": 43, "magnetic_order": "none"}, "notes_on_the_results": {"notes": ["The plasma frequency is 5.86 eV along c, 5.35 along a and 3.84 along b, with a root mean square of 5.09. On their own k-mesh, these sums have 0.32 states per eV and atom at the Fermi level.", "The resistivity times λ is 10.9 × 10⁻¹⁶ Ω m² along c, 14.5 along a and 24.3 along b, with a harmonic mean of 14.8.", "The remaining notes are on the crystal's structure and ground state.", "Learned potentials relaxed some other structures of this formula and put them higher, and DFT didn't calculate them, so one may still be lower."]}, "run_times": {"this_property": ["r²SCAN single point with band energies (8 atoms, 320 k-points, bands at 102 k-points): 21 s on 4 vCPUs (AMD EPYC).", "r²SCAN single point with band energies, 6 runs (8 atoms, 320 k-points): from 11 s (bands at 246 k-points) to 19 s (bands at 1,665 k-points) on 16 vCPUs (AMD EPYC), summing to 85 s.", "BoltzTraP2, band interpolation and Boltzmann transport, 4 runs (8 atoms, 5 bands): from 6 s (102 irreducible k-points) to 18 s (1,665 irreducible k-points) on 4 vCPUs (AMD EPYC), summing to 37 s.", "Together these used 27 vCPU-minutes."]}}